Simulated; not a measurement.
{"series": "decomposition of an adsorbed fragment, as the site changes (reaction: NH* → N* + H*; crystal: Si₀.₅Ge₀.₅; face: (001)-2×1; cover of the other sites: none; strain: that of growth on Si)", "what_changes": "the site", "about": "These values are gathered from the members' own records, and the series may have further members that aren't given here. A pair of members is compared in the methods that have both. The methods disagree on it if two put it in opposite orders, each by more than any stated margin, and it's otherwise too close to tell if one is within that margin. Signs are counted likewise. A percentage is null where the mean size is within the margin. Agreement between methods doesn't show that they're right.", "quantities": [{"quantity": "the barrier from the lowest earlier minimum on the surface to the saddle, in eV", "methods_and_checks": ["Plane-wave PAW DFT on slabs in the DFT code, with no zero-point terms. A learned potential proposed the structures, r²SCAN+rVV10 converged them, and any other method is a single point on those. This sort of step missed our check against measurements. Against a barrier that we estimated from the measured lifetime of SiH₃ on Si(001) and an assumed prefactor, with zero-point terms added and the lowest of our mechanisms, r²SCAN+rVV10 was 0.34 eV too low (36% of its size). On the same structures the error was 0.34 eV (37%) in HSE06-D3(BJ), 0.53 eV (56%) in rev-vdW-DF2, 0.40 eV (43%) in RPBE. RPBE has no dispersion term, so can put a state that dispersion binds, as it does a large adsorbed molecule, far too high. The methods' agreement is therefore also counted without it."], "members": [{"member": "bridging neighbouring atoms of two dimers in one row (Si and Si)", "note": "Its own record lists a doubt.", "r²SCAN+rVV10": 2.04, "HSE06-D3(BJ)": 2.24, "rev-vdW-DF2": 1.95, "RPBE": 2.04}, {"member": "bridging the two atoms of one dimer (Si and Si)", "note": "Its own record lists a doubt.", "r²SCAN+rVV10": 1.99, "HSE06-D3(BJ)": 2.25, "rev-vdW-DF2": 1.76, "RPBE": 1.9}], "agreement": {"margin": 0.03, "all methods but RPBE": {"on_each_member's_sign": {"agree": 2, "disagree": 0}, "on_each_pair's_order": {"agree": 0, "disagree": 0, "too_close_to_tell": 1}}, "all methods": {"on_each_member's_sign": {"agree": 2, "disagree": 0}, "on_each_pair's_order": {"agree": 0, "disagree": 0, "too_close_to_tell": 1}}, "HSE06-D3(BJ) against r²SCAN+rVV10": {"on_each_member's_sign": {"agree": 2, "disagree": 0}, "on_each_pair's_order": {"agree": 0, "disagree": 0, "too_close_to_tell": 1}, "mean_difference": 0.23, "mean_absolute_difference_as_percent_of_the_mean_size": 11.4, "mean_absolute_difference_in_changes_between_members_as_percent_of_their_mean_size": 120.0}, "rev-vdW-DF2 against r²SCAN+rVV10": {"on_each_member's_sign": {"agree": 2, "disagree": 0}, "on_each_pair's_order": {"agree": 1, "disagree": 0}, "mean_difference": -0.16, "mean_absolute_difference_as_percent_of_the_mean_size": 7.9, "mean_absolute_difference_in_changes_between_members_as_percent_of_their_mean_size": 280.0}, "RPBE against r²SCAN+rVV10": {"on_each_member's_sign": {"agree": 2, "disagree": 0}, "on_each_pair's_order": {"agree": 1, "disagree": 0}, "mean_difference": -0.045, "mean_absolute_difference_as_percent_of_the_mean_size": 2.2, "mean_absolute_difference_in_changes_between_members_as_percent_of_their_mean_size": 180.0}}}, {"quantity": "the largest rise on the whole way from the reactants to the products, any desorption included, in eV", "methods_and_checks": ["Plane-wave PAW DFT on slabs in the DFT code, with no zero-point terms. A learned potential proposed the structures, r²SCAN+rVV10 converged them, and any other method is a single point on those. This sort of step missed our check against measurements. Against a barrier that we estimated from the measured lifetime of SiH₃ on Si(001) and an assumed prefactor, with zero-point terms added and the lowest of our mechanisms, r²SCAN+rVV10 was 0.34 eV too low (36% of its size). On the same structures the error was 0.34 eV (37%) in HSE06-D3(BJ), 0.53 eV (56%) in rev-vdW-DF2, 0.40 eV (43%) in RPBE. RPBE has no dispersion term, so can put a state that dispersion binds, as it does a large adsorbed molecule, far too high. The methods' agreement is therefore also counted without it."], "members": [{"member": "bridging neighbouring atoms of two dimers in one row (Si and Si)", "note": "Its own record lists a doubt.", "r²SCAN+rVV10": 2.04, "HSE06-D3(BJ)": 2.24, "rev-vdW-DF2": 1.95, "RPBE": 2.04}, {"member": "bridging the two atoms of one dimer (Si and Si)", "note": "Its own record lists a doubt.", "r²SCAN+rVV10": 1.99, "HSE06-D3(BJ)": 2.25, "rev-vdW-DF2": 1.76, "RPBE": 1.9}], "agreement": {"margin": 0.03, "all methods but RPBE": {"on_each_member's_sign": {"agree": 2, "disagree": 0}, "on_each_pair's_order": {"agree": 0, "disagree": 0, "too_close_to_tell": 1}}, "all methods": {"on_each_member's_sign": {"agree": 2, "disagree": 0}, "on_each_pair's_order": {"agree": 0, "disagree": 0, "too_close_to_tell": 1}}, "HSE06-D3(BJ) against r²SCAN+rVV10": {"on_each_member's_sign": {"agree": 2, "disagree": 0}, "on_each_pair's_order": {"agree": 0, "disagree": 0, "too_close_to_tell": 1}, "mean_difference": 0.23, "mean_absolute_difference_as_percent_of_the_mean_size": 11.4, "mean_absolute_difference_in_changes_between_members_as_percent_of_their_mean_size": 120.0}, "rev-vdW-DF2 against r²SCAN+rVV10": {"on_each_member's_sign": {"agree": 2, "disagree": 0}, "on_each_pair's_order": {"agree": 1, "disagree": 0}, "mean_difference": -0.16, "mean_absolute_difference_as_percent_of_the_mean_size": 7.9, "mean_absolute_difference_in_changes_between_members_as_percent_of_their_mean_size": 280.0}, "RPBE against r²SCAN+rVV10": {"on_each_member's_sign": {"agree": 2, "disagree": 0}, "on_each_pair's_order": {"agree": 1, "disagree": 0}, "mean_difference": -0.045, "mean_absolute_difference_as_percent_of_the_mean_size": 2.2, "mean_absolute_difference_in_changes_between_members_as_percent_of_their_mean_size": 180.0}}}, {"quantity": "the reaction energy, in eV", "methods_and_checks": ["Plane-wave PAW DFT on slabs in the DFT code, with no zero-point terms. A learned potential proposed the structures, r²SCAN+rVV10 converged them, and any other method is a single point on those. This sort of step missed our check against measurements. Against a barrier that we estimated from the measured lifetime of SiH₃ on Si(001) and an assumed prefactor, with zero-point terms added and the lowest of our mechanisms, r²SCAN+rVV10 was 0.34 eV too low (36% of its size). On the same structures the error was 0.34 eV (37%) in HSE06-D3(BJ), 0.53 eV (56%) in rev-vdW-DF2, 0.40 eV (43%) in RPBE. RPBE has no dispersion term, so can put a state that dispersion binds, as it does a large adsorbed molecule, far too high. The methods' agreement is therefore also counted without it."], "members": [{"member": "bridging neighbouring atoms of two dimers in one row (Si and Si)", "note": "Its own record lists a doubt.", "r²SCAN+rVV10": 0.41, "HSE06-D3(BJ)": 0.58, "rev-vdW-DF2": 0.47, "RPBE": 0.51}, {"member": "bridging the two atoms of one dimer (Si and Si)", "note": "Its own record lists a doubt.", "r²SCAN+rVV10": -0.22, "HSE06-D3(BJ)": -0.05, "rev-vdW-DF2": -0.25, "RPBE": -0.15}], "agreement": {"margin": 0.03, "all methods but RPBE": {"on_each_member's_sign": {"agree": 2, "disagree": 0}, "on_each_pair's_order": {"agree": 1, "disagree": 0}}, "all methods": {"on_each_member's_sign": {"agree": 2, "disagree": 0}, "on_each_pair's_order": {"agree": 1, "disagree": 0}}, "HSE06-D3(BJ) against r²SCAN+rVV10": {"on_each_member's_sign": {"agree": 2, "disagree": 0}, "on_each_pair's_order": {"agree": 1, "disagree": 0}, "mean_difference": 0.17, "mean_absolute_difference_as_percent_of_the_mean_size": 54.0, "mean_absolute_difference_in_changes_between_members_as_percent_of_their_mean_size": 0.0}, "rev-vdW-DF2 against r²SCAN+rVV10": {"on_each_member's_sign": {"agree": 2, "disagree": 0}, "on_each_pair's_order": {"agree": 1, "disagree": 0}, "mean_difference": 0.015, "mean_absolute_difference_as_percent_of_the_mean_size": 14.3, "mean_absolute_difference_in_changes_between_members_as_percent_of_their_mean_size": 14.3}, "RPBE against r²SCAN+rVV10": {"on_each_member's_sign": {"agree": 2, "disagree": 0}, "on_each_pair's_order": {"agree": 1, "disagree": 0}, "mean_difference": 0.085, "mean_absolute_difference_as_percent_of_the_mean_size": 27.0, "mean_absolute_difference_in_changes_between_members_as_percent_of_their_mean_size": 4.8}}}]}